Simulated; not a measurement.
{"material": "Hf2SnC", "space_group": "P6_3/mmc (194)", "method": "Plane-wave PAW DFT in our DFT code, on a perfect, fully ordered crystal, which may really be disordered, or stable only at another pressure or temperature. The main method, r²SCAN, relaxed it at 0 K within its space group, and searched its primitive cell for a lower electronic or magnetic state. Its Fermi surface is in r²SCAN, PBEsol, LAK (the meta-GGA of Lebeda, Aschebrock and Kümmel), HSE06 and r²SCAN with spin–orbit coupling, all from that structure and any moments, with no further search. Spin–orbit coupling is left out unless it's named. The interpolated bands were cut into sheets at a row of energies, for a thermal mean at 295 K, and Chambers's formula was summed over the electrons' semiclassical orbits on them, without magnetic breakdown. Except in any section on phonons, the scattering isn't calculated. Every state is assumed to have either the same mean free path λ or the same relaxation time, whose size then cancels from the weak-field Hall coefficient. In r²SCAN with spin–orbit coupling the sheets are the program's coarser ones, since the run with the usual ones failed. The Hall tensors for assumed scattering in r²SCAN with spin–orbit coupling, at 295 K, and any bands' parts of them, come instead from further runs, in which our own code summed the weak-field limit of Chambers's formula over the sheets' triangles, with no orbits. Those sheets were cut at the usual accuracy.", "definitions": "The Hall tensor R is that of E = (R B) × J, and is negative for electrons. Its mean is a third of its trace. The Hall density is 1/|eR|, from that mean, and counts the carriers only for a single round pocket. ρλ is the resistivity times an equal path, and its mean is that of the mean conductivity. The Hall mobility is the size of the mean R over the mean resistivity, so in an anisotropic metal it mixes directions. It's left out where the anisotropy is extreme, or puts it above the mobility for every choice of axes. The ballistic conductance is per area of the named plane. x lies along a, y in the plane of a and b, and z at right angles to both.", "tests": "Our tests, as shares of a Hall tensor's largest component (or of 0.5e-10 m³/C, if that is more), for assumed scattering: in the main method, finer meshes and sheets moved about 4,000 metals' tensors at 0 K by a median 0.3%, about one in 100 by over 10%, and the worst by 56%. Our own sum over the triangles stands in for the orbits where the usual sheets failed, where ρλ differs over tenfold between directions, or where the tensors at 0 and 295 K lie very far apart. In PBEsol, VASP with BoltzTraP2 repeated 131 cells of up to 8 atoms within a median 2.5% for equal paths and 5% for equal times, though a tenth were over about 20% off, and the worst 73%. The finer settings moved the mean transverse magnetoresistance at 100 T nm by a median 0.3% of itself and up to 20%, where it's over 0.001%. HSE06's k-mesh is twice as coarse as the others', and neither it nor the phonons' meshes were tested.", "lab_check": "Our Hall coefficients missed their lab check, which was fixed beforehand for equal paths. In 15 nonmagnetic compounds at room temperature, two of them silicides and none an aluminide, the main method's differed from the measured ones by a median 59%, with one sign wrong, and 5 of 14 elements' signs were wrong too. For equal times the compounds' differed by 57%, with no sign wrong. With the phonons' own scattering they differed by 39%, with no sign wrong, in the 14 that gave a value. Most of the measurements are of films or were read off figures, and three doubtful ones were left out. Other studies of three of our worst misses, which we looked for only afterwards, differ from those used by up to tenfold and lie nearer to ours, so these figures may overstate our errors up to twofold.", "series": ["Crystals in P6_3/mmc with 2 C, 2 Sn and 4 X in the primitive cell: Hall coefficients", "Crystals in P6_3/mmc with 2 C, 4 Hf and 2 X in the primitive cell: Hall coefficients"], "with_the_phonons'_scattering": {"method": "The linearised Boltzmann equation was solved at 295 K, at each functional's own 0 K lattice and without spin–orbit coupling, with harmonic phonons and their couplings from density-functional perturbation theory. It leaves out thermal expansion, anharmonicity, defects and all other scattering. The mean free path is ρλ over the resistivity, averaged over three axes.", "by_method": {"r²SCAN": {"Hall_coefficient_1e-10_m3_C": {"field along a": -1.42, "field along c": -0.077, "mean": -0.971}, "resistivity_uohm_cm": {"along a": 12.4, "along c": 26.7, "mean": 15.1}, "mean_free_path_nm": 9.02, "Hall_mobility_cm2_V_s": 6.4, "cell_lengths_A": [3.332, 3.332, 14.417]}}, "the_resistivity's_lab_check": "This method missed its lab check. At room temperature the main method differed from the measured phonon-limited resistivities of 10 compounds by a factor of 1.6 on average (7 too low). Studies of one compound can differ by 70%. It differed from 16 less certain values, most of which include defects' resistance, by a factor of 1.9 on average (15 too low)."}, "Hall_coefficient_at_295_K_for_assumed_scattering_1e-10_m3_C": {"r²SCAN": {"equal_mean_free_paths": {"field along a": -1.35, "field along c": -1.31, "mean": -1.33}, "equal_relaxation_times": {"field along a": -2.99, "field along c": -0.905, "mean": -2.29}}, "PBEsol": {"equal_mean_free_paths": {"field along a": -1.37, "field along c": -1.46, "mean": -1.4}, "equal_relaxation_times": {"field along a": -3.07, "field along c": -0.984, "mean": -2.37}}, "LAK": {"equal_mean_free_paths": {"field along a": -1.21, "field along c": -1.3, "mean": -1.24}, "equal_relaxation_times": {"field along a": -2.83, "field along c": -0.912, "mean": -2.19}}, "HSE06": {"equal_mean_free_paths": {"field along a": -1.47, "field along c": -1.24, "mean": -1.4}, "equal_relaxation_times": {"field along a": -2.87, "field along c": -0.797, "mean": -2.18}}, "r²SCAN with spin–orbit coupling": {"equal_mean_free_paths": {"field along a": -2.54, "field along c": -1.35, "mean": -2.15}, "equal_relaxation_times": {"field along a": -3.74, "field along c": -1.08, "mean": -2.85}}}, "its_mean_for_equal_paths": {"sign": "All 5 methods with a value have it negative, though they share that assumption.", "range_across_methods_1e-10_m3_C": 0.91, "as_percent_of_their_mean_size": 61.0}, "from_that_mean": {"r²SCAN": {"sign": "as of electrons", "Hall_density_1e22_per_cm3": 4.68, "Hall_density_per_atom": 0.81, "Hall_mobility_for_each_nm_of_path_cm2_V_s": 0.96}, "PBEsol": {"sign": "as of electrons", "Hall_density_1e22_per_cm3": 4.45, "Hall_density_per_atom": 0.771, "Hall_mobility_for_each_nm_of_path_cm2_V_s": 0.999}, "LAK": {"sign": "as of electrons", "Hall_density_1e22_per_cm3": 5.03, "Hall_density_per_atom": 0.871, "Hall_mobility_for_each_nm_of_path_cm2_V_s": 0.906}, "HSE06": {"sign": "as of electrons", "Hall_density_1e22_per_cm3": 4.47, "Hall_density_per_atom": 0.774, "Hall_mobility_for_each_nm_of_path_cm2_V_s": 0.995}, "r²SCAN with spin–orbit coupling": {"sign": "as of electrons", "Hall_density_1e22_per_cm3": 2.91, "Hall_density_per_atom": 0.504, "Hall_mobility_for_each_nm_of_path_cm2_V_s": 1.5}}, "by_band_in_r²SCAN_for_equal_paths": {"about": "The bands near the Fermi level, upwards in energy, but for those with next to no part. Two that a screw axis sticks together on a face of the zone count as one.", "bands": [{"percent_of_the_conductivity": 15.8, "part_of_the_mean_Hall_coefficient_1e-10_m3_C": 0.4}, {"percent_of_the_conductivity": 24.6, "part_of_the_mean_Hall_coefficient_1e-10_m3_C": 0.769}, {"percent_of_the_conductivity": 59.5, "part_of_the_mean_Hall_coefficient_1e-10_m3_C": -2.48}, {"percent_of_the_conductivity": 0.0, "part_of_the_mean_Hall_coefficient_1e-10_m3_C": -0.02}]}, "magnetoresistance": {"about": "The rise of the resistivity in a field, in % and to no finer than 0.001, for equal paths. It depends only on the field times the path. A mean is over fields and currents along x, y and z. These values have no lab check.", "transverse_mean": {"r²SCAN": {"100 T nm": 0.73, "1000 T nm": 24.0}, "PBEsol": {"100 T nm": 0.81, "1000 T nm": 25.0}, "LAK": {"100 T nm": 0.75, "1000 T nm": 24.0}, "HSE06": {"100 T nm": 0.65, "1000 T nm": 23.0}, "r²SCAN with spin–orbit coupling": {"100 T nm": 1.6, "1000 T nm": 46.0}}, "longitudinal_mean": {"r²SCAN": {"100 T nm": 0.28, "1000 T nm": 6.7}, "PBEsol": {"100 T nm": 0.31, "1000 T nm": 7.2}, "LAK": {"100 T nm": 0.25, "1000 T nm": 6.2}, "HSE06": {"100 T nm": 0.27, "1000 T nm": 6.6}, "r²SCAN with spin–orbit coupling": {"100 T nm": 0.23, "1000 T nm": 5.5}}, "in_r²SCAN_at_100_T_nm": {"field along x": {"current along x": 0.25, "current along y": 0.44, "current along z": 0.94}, "field along y": {"current along x": 0.44, "current along y": 0.25, "current along z": 0.94}, "field along z": {"current along x": 0.8, "current along y": 0.8, "current along z": 0.33}}}, "Fermi_surface": {"r²SCAN": {"rho_lambda_1e-16_ohm_m2": {"along a": 11.8, "along c": 21.5, "mean": 13.9}, "mean_speed_1e5_m_s": 7.94, "ballistic_conductance_1e15_S_m2": {"(0001)": 0.379, "(10-10)": 0.58, "(11-20)": 0.586, "(10-11)": 0.582}}, "PBEsol": {"rho_lambda_1e-16_ohm_m2": {"along a": 12.0, "along c": 21.0, "mean": 14.0}, "mean_speed_1e5_m_s": 7.36, "ballistic_conductance_1e15_S_m2": {"(0001)": 0.382, "(10-10)": 0.571, "(11-20)": 0.576, "(10-11)": 0.573}}, "LAK": {"rho_lambda_1e-16_ohm_m2": {"along a": 11.8, "along c": 20.4, "mean": 13.7}, "mean_speed_1e5_m_s": 8.27, "ballistic_conductance_1e15_S_m2": {"(0001)": 0.392, "(10-10)": 0.583, "(11-20)": 0.59, "(10-11)": 0.586}}, "HSE06": {"rho_lambda_1e-16_ohm_m2": {"along a": 11.7, "along c": 23.0, "mean": 14.0}, "mean_speed_1e5_m_s": 9.01, "ballistic_conductance_1e15_S_m2": {"(0001)": 0.361, "(10-10)": 0.581, "(11-20)": 0.587, "(10-11)": 0.581}}, "r²SCAN with spin–orbit coupling": {"rho_lambda_1e-16_ohm_m2": {"along a": 11.9, "along c": 24.2, "mean": 14.3}, "mean_speed_1e5_m_s": 7.53, "ballistic_conductance_1e15_S_m2": {"(0001)": 0.344, "(10-10)": 0.574, "(11-20)": 0.579, "(10-11)": 0.573}}}, "at_0_K": {"Hall_coefficient_1e-10_m3_C": {"r²SCAN": {"equal_mean_free_paths": {"field along a": -1.72, "field along c": -1.27, "mean": -1.57}, "equal_relaxation_times": {"field along a": -2.99, "field along c": -0.881, "mean": -2.29}}}, "largest_change_of_a_component_with_finer_meshes_and_sheets_in_r²SCAN": {"equal_mean_free_paths": {"1e-10_m3_C": 0.005, "percent_of_the_largest_component": 0.3}, "equal_relaxation_times": {"1e-10_m3_C": 0.008, "percent_of_the_largest_component": 0.3}}}, "copper_calculated_likewise": {"Hall_coefficient_at_295_K_1e-10_m3_C": {"with_the_phonons'_scattering": {"r²SCAN": -0.399, "PBEsol": -0.389, "RPBE": -0.477}, "equal_mean_free_paths": {"r²SCAN": -0.357, "PBEsol": -0.358, "LAK": -0.35, "HSE06": -0.375}, "equal_relaxation_times": {"r²SCAN": -0.452, "PBEsol": -0.453, "LAK": -0.444, "HSE06": -0.472}}, "transverse_magnetoresistance_at_100_T_nm_percent": {"r²SCAN": 0.027, "PBEsol": 0.027, "LAK": 0.027, "HSE06": 0.028}}, "structure_in_r²SCAN": {"conventional_cell": {"lengths_A": [3.3319, 3.3319, 14.4167], "angles_deg": [90.0, 90.0, 120.0]}, "primitive_vectors_A": [[3.3319, 0.0, 0.0], [-1.666, 2.8855, 0.0], [0.0, 0.0, 14.4167]], "fractional_sites": [["Hf", 0.3333, 0.6667, 0.5849], ["Hf", 0.6667, 0.3333, 0.0849], ["Hf", 0.6667, 0.3333, 0.4151], ["Hf", 0.3333, 0.6667, 0.9151], ["Sn", 0.3333, 0.6667, 0.25], ["Sn", 0.6667, 0.3333, 0.75], ["C", 0.0, 0.0, 0.0], ["C", 0.0, 0.0, 0.5]]}, "run_times": ["r²SCAN relaxation of the crystal, with a search for lower electronic states, in our DFT code (8 atoms): 66 s on 32 vCPUs (AMD EPYC).", "r²SCAN Fermi sheets at 295 K, with their orbits in a magnetic field, in our DFT code (8 atoms): 396 s on 16 vCPUs (AMD EPYC).", "r²SCAN Fermi sheets at 0 K, with their orbits in a magnetic field, in our DFT code, 2 runs (8 atoms): 49 to 97 s each on 16 vCPUs (Intel Xeon).", "PBEsol Fermi sheets at 295 K, with their orbits in a magnetic field, in our DFT code (8 atoms): 297 s on 16 vCPUs (AMD EPYC).", "LAK Fermi sheets at 295 K, with their orbits in a magnetic field, in our DFT code (8 atoms): 280 s on 16 vCPUs (Intel Xeon).", "HSE06 Fermi sheets at 295 K, with their orbits in a magnetic field, in our DFT code (8 atoms): 452 s on 16 vCPUs (Intel Xeon).", "r²SCAN with spin–orbit coupling Fermi sheets at 295 K, with their orbits in a magnetic field, in our DFT code, in which at least one calculation stopped for want of memory: 142 s on 16 vCPUs (Intel Xeon).", "r²SCAN with spin–orbit coupling Fermi sheets at 295 K, with their orbits in a magnetic field, in our DFT code (8 atoms): 60 s on 16 vCPUs (Intel Xeon).", "r²SCAN phonons and their Hall coefficient, in our DFT code (8 atoms): 3,820 s on 32 vCPUs (Intel Xeon).", "r²SCAN with spin–orbit coupling Fermi sheets at 295 K, for the sum over their triangles, in our DFT code, 2 runs (8 atoms): 118 to 341 s each on 16 vCPUs (AMD EPYC, Intel Xeon)."]}